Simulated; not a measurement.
{"formula": "PtIrO4", "space_group": "P2/m", "property": "Mössbauer parameters", "of": {"nucleus": "193Ir"}, "method": {"name": "r²SCAN", "program": "dft", "known_error": "These runs use the DFT code's usual PAW data, as the ground state did."}, "notes": ["The hyperfine field rests on the calculated magnetic order, leaves out its orbital and dipolar parts, which can be as large, and isn't given as a value. It has hardly been tested at this nucleus, and may be several times off.", "Spin–orbit coupling is left out, which can move the gradients at and beside Pt and Ir. In our tests it moved some heavy elements' by next to nothing, and Bi's in Bi₂Se₃ by over half.", "The gradients are those of the magnetic state, whose order, uneven filling of the orbitals or slight distortion can give a site a gradient or an asymmetry that the structure's symmetry forbids.", "The gradient at Ir depends on how its open d shell is filled, which spin–orbit coupling, left out here, can change. In our tests on four salts of Fe with nearly degenerate d orbitals, the splittings were mostly 1.6 to 3 times too large.", "Where the asymmetry is near 1, the signs and Vzz's axis say little.", "The remaining notes are on the crystal's structure and ground state.", "Without a U, r²SCAN can turn an insulating oxide or halide with moments into a metal.", "The magnetic orders were compared without spin–orbit coupling, which is strong on Ir, and can change which is lowest.", "r²SCAN can give a metal moments that are too large, or that the real one lacks, and can choose the wrong order."], "values": {"sites": {"Ir": {"isomer_shift_mm_per_s": -0.89, "quadrupole_splitting_mm_per_s": 2.31, "Vzz_1e21_V_per_m2": 13.1, "asymmetry": 0.98, "contact_hyperfine_field_T": null}}}, "structure": {"cell": {"a": 4.439, "b": 3.166, "c": 4.579, "beta": 90.16}, "sites": [["Pt", "1a", 0, 0, 0], ["Ir", "1h", 0.5, 0.5, 0.5], ["O", "2m", 0.2865, 0, 0.6658], ["O", "2n", 0.2254, 0.5, 0.1645]], "relaxed_in": "r²SCAN", "starting_structure": "a calculated one from the Open Quantum Materials Database"}, "ground_state": {"method": "r²SCAN", "program": "dft", "energy_above_hull_meV_per_atom": 24, "magnetic_order": "antiferromagnetic"}, "notes_on_the_results": {"notes": ["The parameters are for atoms at rest. Velocities are for the γ ray of 73 keV. The splitting has the sign of eQVzz, for the ground level's tabulated quadrupole moment Q of +751 mb (Stone, IAEA, INDC(NDS)-0833, 2021).", "At Ir the asymmetry is so near 1 that the quadrupole splitting and Vzz have no sign.", "At Ir the calculation gives a contact hyperfine field of size 26.2 T.", "By Löwdin's projections in the DFT code, Ir's d orbitals hold 6.99 electrons, and dxy + dx²−y² − (dxz + dyz)/2 − dz² is −0.13, with z along the axis of Vzz. These counts move charge from anions to cations, so they compare only between sites with like neighbours, and to about 0.03 electron. A positive imbalance makes Vzz more positive, but uneven p orbitals, which aren't counted, often outweigh it.", "The isomer shift is against Ir metal, from the density at the nucleus by a straight line that is fitted to the measured shifts of 7 sites. So few sites make the known error itself unsure, and five of them are complex ions, which we calculated in salts of our own choice.", "The remaining notes are on the crystal's structure and ground state.", "Spin–orbit coupling takes the ground state's density of states at the Fermi level from 0.25 to 0.17 per eV per atom."]}, "run_times": {"this_property": ["r²SCAN single point with electric field gradients (12 atoms, 1,400 k-points, spin-polarised): 60 s on 16 vCPUs (Intel Xeon).", "r²SCAN single point with electric field gradients on a coarser k-mesh as a check (12 atoms, 702 k-points, spin-polarised): 45 s on 16 vCPUs (Intel Xeon).", "r²SCAN single point (12 atoms, 702 k-points, spin-polarised): 29 s on 16 vCPUs (AMD EPYC).", "Together these used 36 vCPU-minutes."]}}